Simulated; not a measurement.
{"formula": "K2HgGeSe4", "space_group": "I-42m", "property": "refractive index and optical absorption", "method": {"name": "r²SCAN+rVV10 by independent particles, moved to HSE06's gap, without excitons, local fields, phonons or spin–orbit coupling", "program": "dft", "known_error": "In our tests on 54 crystals with direct gaps over 1.2 eV, it missed the refractive index measured below the gap by 3% on average, while Abbe numbers were about a quarter too high, and absorption near the edge was often only half the measured."}, "notes": ["If p, d or f levels of Hg form a band edge, spin–orbit coupling mixes them, which can brighten a weak or forbidden transition, though not one that parity forbids, and can shrink the spread between polarisations.", "The onsets share the error of HSE06's gap. In our tests on 150 semiconductors to which it gave 1 to 4 eV, HSE06 missed the measured gap by 0.3 eV on average, and was up to about 1 eV too narrow in ionic ones.", "Coordinates of k are in the reciprocal axes of the conventional cell.", "The remaining notes are on the crystal's structure and ground state.", "The gap in r²SCAN+rVV10 is typically 20 to 30% too narrow, by our tests.", "With spin–orbit coupling a gap in r²SCAN+rVV10 is usually too narrow, so it needn't be nearer the real one than the gap without."], "values": {"refractive_index_at_long_wavelengths": 2.43, "electronic_permittivity": 5.92, "refractive_index_at_589_nm": 2.65, "refractive_index_at_589_nm_by_polarisation": {"across c": 2.53, "along c": 2.87}, "birefringence_at_long_wavelengths": 0.293, "birefringence_at_589_nm": 0.346, "abbe_number": null, "onset_of_direct_absorption_at_1_per_μm_eV": 2.78, "onset_above_band_gap_eV": 0.41, "onset_of_direct_absorption_at_10_per_μm_eV": 3.0, "direct_absorption_at_589_nm_per_μm": 0, "efficiency_of_an_ideal_solar_cell_0.5_μm_thick_by_direct_absorption_percent": 8.7}, "structure": {"cell": {"a": 7.938, "c": 6.873}, "sites": [["K", "4c", 0, 0.5, 0], ["Hg", "2a", 0, 0, 0], ["Ge", "2b", 0, 0, 0.5], ["Se", "8i", 0.1667, 0.1667, 0.2851]], "relaxed_in": "r²SCAN+rVV10", "starting_structure": "a calculated one, made by putting other elements into a structure from the Materials Project or the Crystallography Open Database and relaxing it with the learned potential PET-OMat"}, "ground_state": {"method": "r²SCAN+rVV10", "program": "dft", "energy_above_hull_meV_per_atom": 0, "magnetic_order": "none"}, "notes_on_the_results": {"notes": ["Every transition is moved up by 0.59 eV, which makes the least direct gap 2.43 eV, as in HSE06. The band gap in HSE06 is 2.37 eV, and without phonons nothing is absorbed between the two.", "The transition across r²SCAN+rVV10's least direct gap, at the zone-boundary point k = (1, 0, 0), is weak: its Kane energy 2|p|²/m is 0.30 eV, as a mean over polarisations (0.45 across c and 0.00 along c). That is summed over the 2 transitions within about 0.03 eV of the lowest. The first transition at that point whose mean Kane energy is 1 eV or more lies 2.37 eV higher.", "Direct absorption that is under 1 per μm, but can still matter in a thick piece, begins at the least direct gap of 2.43 eV.", "Some polarisation reaches 1 per μm at 2.70 eV, and at 2.90 eV all of them do, a spread of 0.20 eV. By axis, it is first reached at 2.70 eV across c and 2.90 eV along c.", "Up to 9 eV, the mean ε₂, smoothed by 0.1 eV, has 5 peaks, of which the lowest in energy and the most prominent are 4.0 at 3.3 eV, 9.1 at 4.0 eV, 8.7 at 6.1 eV and 6.9 at 7.6 eV.", "The mean index rises by 0.2386 from 656 to 486 nm, for an Abbe number of 6.9, which doesn't count, since the crystal absorbs at or near those wavelengths.", "Sunlight (AM1.5G) offers 7.9 mA/cm² above the band gap of 2.37 eV, of which a film 500 nm thick on a mirror, with no reflection at its front, absorbs 4.6 by direct transitions. With only the radiative loss of a perfect absorber with that gap, a film's efficiency would be 8.7%.", "Spin–orbit coupling, which is left out, narrows the band gap by 0.12 eV, but hardly changes the least direct one."]}, "run_times": {"this_property": ["HSE06 single point with band energies (8 atoms, 45 k-points, bands at 9 k-points): 15 s on 16 vCPUs (AMD EPYC).", "r²SCAN+rVV10 single point with independent-particle optics (8 atoms, 72 k-points, 36-point k-mesh for the optics, 98 bands, k·p interpolation between the k-points): 25 s on 4 vCPUs (AMD EPYC).", "r²SCAN+rVV10 single point with independent-particle optics (8 atoms, 72 k-points, 1 k-point for the optics, 15 empty bands): 13 s on 4 vCPUs (AMD EPYC).", "Together these used 6.5 vCPU-minutes."]}}